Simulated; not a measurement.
{"series": "Guests making the same hops into vacancies of amorphous Ru₄₆W₂₈N₂₆, in which only the guest changes", "guest": "Ir", "host": "amorphous Ru₄₆W₂₈N₂₆", "what": "One Ir atom on a site of Ru or W, hopping into a vacancy of that site's element beside it. A real glass needn't diffuse by vacancies, which can close up, above all when it's warm.", "method": "Plane-wave PAW DFT in our DFT code, in neutral cells at the host's own lattice, with a Gaussian smearing of 0.1 eV and no vibrational terms. r²SCAN relaxed the atoms to about 0.025 eV/Å, and ran climbing-image elastic bands to 0.06, at the one k-point (¼, ¼, ¼) and without the program's default test that a top has only one unstable direction. Its energies are single points with a search for lower electronic states, on a shifted 2×2×2 mesh, with a smooth cutoff centred on 570 eV, and are extrapolated to no smearing. PBEsol and RPBE have the same structures, scaled to the host's volume in that functional, with no relaxation or search of their own, so a very low barrier can come out negative. They start from r²SCAN's state, or for a foreign guest from V to Ni afresh, with a moment on it.", "search": "The learned potential PET-MAD-S 1.6 tried 24 random vacancies, each with up to three of its nearest like atoms. 22 stayed open at both ends of a hop with a barrier, and each took its easiest such hop. r²SCAN ran 12 of them for the host's own atom, and these are among those that it confirmed. So they aren't a fair sample of all its sites, and probably favour that atom over a guest. A guest starts from that atom's band. The potential also relaxed three bowed paths for it, and r²SCAN ran the lowest that went another way, if that was about as low. Other neighbours' hops, and the vacancy's way back round the guest, weren't tried.", "definitions": "The substitution energy is that of exchanging a host atom for the guest, with both elements as reservoirs. It and the binding count from any lower state to which the host relaxed once its atom was put back (host_settled_by_eV). A vacancy's formation energy is against its own element too. The binding is positive where the guest makes the vacancy cheaper to form. The barrier is the path's top over its start. The activation over the host's own atom is the guest's barrier, less that atom's on the same hop and less the binding. An element's reference is its crystal, relaxed in each functional: face-centred cubic Ir; hexagonal close-packed Ru; body-centred cubic W. A rate is (kT/h) exp(−barrier/kT), with that prefactor assumed, for a guest that is already at the start. It ignores the hop back, and so is no rate of diffusion. Neighbours lie within 0.45 Å of the sum of the two covalent radii. Charges and volumes are Bader's, and are null where the program warned of unstable basins at or beside the guest, and for Be, whose charges proved erratic. Moments are Hirshfeld's, and in a host that is otherwise no magnet a small one on the cell alone may be an artefact. atoms_near lists those within 3.6 Å of the guest, by their x, y and z from it in Å. band is at the one k-point, and gives each image's distance of the guest from its start in Å, and its energy in eV. Of the other bands, an unfinished one was usually stopped as too high, so its top is no saddle, and one to no well ends under 0.05 eV below its top. band's_warnings are the program's own codes. estimated_change_at_a_relaxed_volume_eV comes from the pressures and the bulk modulus, and isn't included in any value.", "lab_check": "This sort of host hasn't been checked. In metallic glasses, changes between guests in the main method's mean activation over the host's own atom missed those in measured activation energies of diffusion by 105% of their size.", "known_errors": "Sites differ, and one guest's barriers in one host scatter by a median 60% of their mean. A missed path leaves a barrier too high. Twice as many bowed paths from another seed moved 48 barriers by a mean of 0.000 eV (0.0% of their mean size). Going from the one k-point to the mesh moved 1309 barriers of voids and vacancies by a mean of 0.05 eV (5% of their mean size), and a 3×3×3 mesh then moved 16 voids' barriers by a mean of 0.02 eV (1% of their mean size). VASP's r²SCAN, on the same structures, differed from 23 barriers by a mean of 0.005 eV (0.5% of their mean size). The test of a top's order left 13 voids' barriers unchanged, 12 of them in metallic glasses. Three more, in trial cells of nitrides, gave no comparison, as the repeat found a lower start. No larger cell was tried.", "the_host": {"cells": "3 periodic cells with no surface, chosen from four or five for a low energy and no strong Bragg peak, though so small a cell can be partly ordered or demixed. Learned potentials quenched them from the melt (NEP89, under 1 GPa, at about 9 and 30 K/ps; PET-MAD-S 1.6 at about 200 K/ps), with springs to keep hot anions from pairing. The learned PET-MAD-S 1.6 annealed each briefly and kept whichever of 400 or more local disturbances, swaps of unlike atoms among them, lowered it, and r²SCAN relaxed it to about zero stress. Such a glass can still settle further, and a deposited film can be more porous, less pure or crystalline.", "atoms_in_a_cell": {"N": 28, "Ru": 50, "W": 30}, "in_r²SCAN_without_spin": {"density_g_cm3": 13.04, "one_cell's_rough_bulk_modulus_GPa": 260, "states_at_the_Fermi_level_per_eV_and_atom": 0.58, "mean_Bader_charges_e": {"N": -1.32, "Ru": -0.07, "W": 1.34}}}, "over_the_hops": {"on_Ru_sites": {"substitution_energy_eV": {"count": 2, "mean": {"r²SCAN": 0.02, "PBEsol": 0.03, "RPBE": 0.02}, "r²SCAN's_range": [-0.08, 0.13], "r²SCAN's_standard_error": 0.1, "methods'_agreement_beyond_0.05_eV": {"on_each_member's_sign": {"agree": 2, "disagree": 0}, "on_each_pair's_order": {"agree": 1, "disagree": 0}}}, "binding_to_the_vacancy_eV": {"count": 2, "mean": {"r²SCAN": 0.01, "PBEsol": 0.03, "RPBE": 0.01}, "r²SCAN's_range": [-0.05, 0.07], "r²SCAN's_standard_error": 0.06, "methods'_agreement_beyond_0.05_eV": {"on_each_member's_sign": {"agree": 1, "disagree": 0, "too_close_to_tell": 1}, "on_each_pair's_order": {"agree": 1, "disagree": 0}}}, "barrier_eV": {"count": 2, "mean": {"r²SCAN": 0.8, "PBEsol": 0.82, "RPBE": 0.77}, "r²SCAN's_range": [0.36, 1.25], "r²SCAN's_standard_error": 0.45, "methods'_agreement_beyond_0.05_eV": {"on_each_member's_sign": {"agree": 2, "disagree": 0}, "on_each_pair's_order": {"agree": 1, "disagree": 0}}}, "activation_over_the_host's_own_atom_eV": {"count": 2, "mean": {"r²SCAN": -0.1, "PBEsol": -0.09, "RPBE": -0.1}, "r²SCAN's_range": [-0.2, 0.0], "r²SCAN's_standard_error": 0.1, "methods'_agreement_beyond_0.05_eV": {"on_each_member's_sign": {"agree": 1, "disagree": 0, "too_close_to_tell": 1}, "on_each_pair's_order": {"agree": 1, "disagree": 0}}}}, "on_W_sites": {"substitution_energy_eV": {"count": 2, "mean": {"r²SCAN": 1.15, "PBEsol": 1.27, "RPBE": 1.11}, "r²SCAN's_range": [0.7, 1.59], "r²SCAN's_standard_error": 0.45, "methods'_agreement_beyond_0.05_eV": {"on_each_member's_sign": {"agree": 2, "disagree": 0}, "on_each_pair's_order": {"agree": 1, "disagree": 0}}}, "binding_to_the_vacancy_eV": {"count": 2, "mean": {"r²SCAN": -0.04, "PBEsol": 0.07, "RPBE": -0.09}, "r²SCAN's_range": [-0.25, 0.18], "r²SCAN's_standard_error": 0.22, "methods'_agreement_beyond_0.05_eV": {"on_each_member's_sign": {"agree": 2, "disagree": 0}, "on_each_pair's_order": {"agree": 1, "disagree": 0}}}, "barrier_eV": {"count": 2, "mean": {"r²SCAN": 1.34, "PBEsol": 1.36, "RPBE": 1.29}, "r²SCAN's_range": [1.18, 1.5], "r²SCAN's_standard_error": 0.16, "methods'_agreement_beyond_0.05_eV": {"on_each_member's_sign": {"agree": 2, "disagree": 0}, "on_each_pair's_order": {"agree": 1, "disagree": 0}}}, "activation_over_the_host's_own_atom_eV": {"count": 2, "mean": {"r²SCAN": 0.08, "PBEsol": 0.0, "RPBE": 0.07}, "r²SCAN's_range": [0.0, 0.16], "r²SCAN's_standard_error": 0.08, "methods'_agreement_beyond_0.05_eV": {"on_each_member's_sign": {"agree": 0, "disagree": 1, "too_close_to_tell": 1}, "on_each_pair's_order": {"agree": 0, "disagree": 0, "too_close_to_tell": 1}}}}}, "hops": [{"hop": 1, "cell": 1, "between_sites_of": "W", "doubts": ["Some of these results are doubtful; see the notes after them."], "barrier_eV": {"r²SCAN": 1.5, "PBEsol": 1.45, "RPBE": 1.53}, "end_over_start_eV": {"r²SCAN": 1.5, "PBEsol": 1.47, "RPBE": 1.55}, "substitution_energy_eV": {"r²SCAN": 0.7, "PBEsol": 0.89, "RPBE": 0.71}, "binding_to_the_vacancy_eV": {"r²SCAN": 0.18, "PBEsol": 0.38, "RPBE": 0.22}, "activation_over_the_host's_own_atom_eV": {"r²SCAN": 0.16, "PBEsol": 0.05, "RPBE": 0.08}, "barrier_of_the_host's_own_atom_eV": {"r²SCAN": 1.16, "PBEsol": 1.02, "RPBE": 1.23}, "vacancy's_formation_energy_with_no_guest_eV": {"PBEsol": 1.94, "RPBE": 1.07}, "log10_of_the_hop's_rate_per_s": {"100 °C": {"r²SCAN": -7.4, "PBEsol": -6.8, "RPBE": -7.8, "spread": 1.0}, "400 °C": {"r²SCAN": 1.9, "PBEsol": 2.3, "RPBE": 1.7, "spread": 0.6}}, "in_r²SCAN": {"with_no_vacancy": {"distance_from_the_site_Å": 0.6, "neighbours": {"N": {"count": 2, "shortest_Å": 2.04, "mean_Å": 2.05}, "Ru": {"count": 7, "shortest_Å": 2.64, "mean_Å": 2.86}, "W": {"count": 4, "mean_Å": 2.93}}, "charge_e": -0.15, "volume_Å³": 16.4, "moment_μB": 0.0}, "at_the_start": {"neighbours": {"N": {"count": 2, "shortest_Å": 1.92, "mean_Å": 1.98}, "Ru": {"count": 5, "shortest_Å": 2.58, "mean_Å": 2.81}, "W": {"count": 3, "shortest_Å": 2.66, "mean_Å": 2.91}}, "charge_e": 0.01, "volume_Å³": 17.5, "moment_μB": 0.0, "atoms_near": "N 1.76 -0.76 0.06; N 0.68 1.78 0.74; Ru 0.86 -2.38 -0.50; W -0.83 -0.91 -2.36; Ru -1.65 -2.10 0.22; W -1.11 1.94 1.53; Ru -1.23 1.79 -1.62; Ru -2.78 0.20 -0.16; N 0.77 -1.98 -2.43; Ru -0.08 -2.09 2.50; W 1.00 3.13 -0.65; Ru 2.47 -1.54 1.67; Ru -2.08 -0.59 2.68"}, "at_the_top": {"neighbours": {"N": {"count": 2, "shortest_Å": 1.85, "mean_Å": 1.92}, "Ru": {"count": 2, "shortest_Å": 2.79, "mean_Å": 2.87}, "W": {"count": 3, "shortest_Å": 2.65, "mean_Å": 2.8}}, "charge_e": 0.27, "volume_Å³": 19.5, "moment_μB": 0.0, "atoms_near": "N 0.16 -1.14 1.45; N 0.59 0.82 -1.71; N -0.82 1.58 1.93; W -0.25 2.61 0.40; Ru -2.49 1.13 -0.56; W -2.08 -1.43 -1.36; W 2.16 1.61 -0.98; Ru -0.55 -2.80 0.72; N -0.57 -2.64 -1.24; N -1.35 -0.39 -2.88; N 1.74 2.78 0.45; N -1.44 2.84 -1.10; N 3.35 0.05 -0.78; N 1.70 -1.26 -2.80"}, "moving_most_across_the_top": "N, 2.6 Å from the guest", "at_the_end": {"neighbours": {"N": {"count": 2, "shortest_Å": 1.85, "mean_Å": 1.92}, "Ru": {"count": 2, "shortest_Å": 2.8, "mean_Å": 2.86}, "W": {"count": 3, "shortest_Å": 2.65, "mean_Å": 2.79}}, "charge_e": 0.23, "volume_Å³": 19.7, "moment_μB": 0.0}, "jump_Å": 1.87, "neighbours_left_behind": 5, "other_atoms_that_moved_over_1_Å": [], "band": [[0.0, 0.0], [0.1, 0.14], [0.3, 0.53], [0.8, 1.34], [1.1, 1.37], [1.3, 1.2], [1.6, 1.01], [1.7, 1.16], [1.8, 1.51], [1.9, 1.49]], "moved_with_spin": false, "rise_in_the_cell's_pressure_from_start_to_top_GPa": 0.07, "estimated_change_at_a_relaxed_volume_eV": {"barrier": 0.0}}, "notes_on_the_results": {"doubts": ["The end lies under 0.05 eV below the top, on the band or in the single points, so the guest may fall straight back."]}}, {"hop": 2, "cell": 1, "between_sites_of": "W", "barrier_eV": {"r²SCAN": 1.18, "PBEsol": 1.27, "RPBE": 1.04}, "end_over_start_eV": {"r²SCAN": -0.46, "PBEsol": -0.42, "RPBE": -0.41}, "substitution_energy_eV": {"r²SCAN": 1.59, "PBEsol": 1.64, "RPBE": 1.5}, "binding_to_the_vacancy_eV": {"r²SCAN": -0.25, "PBEsol": -0.25, "RPBE": -0.41}, "activation_over_the_host's_own_atom_eV": {"r²SCAN": 0.0, "PBEsol": -0.05, "RPBE": 0.06}, "barrier_of_the_host's_own_atom_eV": {"r²SCAN": 1.44, "RPBE": 1.39}, "log10_of_the_hop's_rate_per_s": {"100 °C": {"r²SCAN": -3.1, "PBEsol": -4.2, "RPBE": -1.1, "spread": 3.1}, "400 °C": {"r²SCAN": 4.3, "PBEsol": 3.7, "RPBE": 5.4, "spread": 1.7}}, "in_r²SCAN": {"with_no_vacancy": {"distance_from_the_site_Å": 0.1, "neighbours": {"N": {"count": 2, "shortest_Å": 2.07, "mean_Å": 2.08}, "Ru": {"count": 8, "shortest_Å": 2.64, "mean_Å": 2.87}, "W": {"count": 4, "shortest_Å": 2.88, "mean_Å": 3.0}}, "charge_e": 0.07, "volume_Å³": 15.4, "moment_μB": 0.0}, "at_the_start": {"neighbours": {"N": {"count": 3, "shortest_Å": 2.01, "mean_Å": 2.04}, "Ru": {"count": 7, "shortest_Å": 2.68, "mean_Å": 2.93}, "W": {"count": 3, "shortest_Å": 2.74, "mean_Å": 3.03}}, "charge_e": 0.38, "volume_Å³": 15.6, "moment_μB": 0.0}, "at_the_top": {"neighbours": {"N": {"count": 3, "shortest_Å": 1.89, "mean_Å": 1.91}, "Ru": {"count": 4, "shortest_Å": 2.78, "mean_Å": 2.89}, "W": {"count": 3, "shortest_Å": 3.07, "mean_Å": 3.16}}, "charge_e": 0.72, "volume_Å³": 17.1, "moment_μB": 0.0}, "moving_most_across_the_top": "the guest", "at_the_end": {"neighbours": {"N": {"count": 4, "shortest_Å": 1.99, "mean_Å": 2.04}, "Ru": {"count": 4, "shortest_Å": 2.63, "mean_Å": 2.92}, "W": {"count": 3, "shortest_Å": 2.72, "mean_Å": 3.03}}, "charge_e": 0.74, "volume_Å³": 14.2, "moment_μB": 0.0}, "jump_Å": 2.32, "neighbours_left_behind": 10, "other_atoms_that_moved_over_1_Å": [], "band": [[0.0, 0.0], [0.0, 0.05], [0.2, 0.33], [0.6, 1.07], [0.9, 1.18], [1.3, 0.99], [1.5, 0.83], [1.8, 0.55], [2.1, 0.04], [2.3, -0.41], [2.3, -0.5]], "moved_with_spin": false, "rise_in_the_cell's_pressure_from_start_to_top_GPa": 1.3, "estimated_change_at_a_relaxed_volume_eV": {"barrier": 0.03}}}, {"hop": 3, "cell": 2, "between_sites_of": "Ru", "doubts": ["Some of these results are doubtful; see the notes after them."], "barrier_eV": {"r²SCAN": 1.25, "PBEsol": 1.2, "RPBE": 1.32}, "end_over_start_eV": {"r²SCAN": 1.28, "PBEsol": 1.2, "RPBE": 1.36}, "substitution_energy_eV": {"r²SCAN": -0.08, "PBEsol": -0.06, "RPBE": -0.07}, "binding_to_the_vacancy_eV": {"r²SCAN": 0.07, "PBEsol": 0.08, "RPBE": 0.07}, "activation_over_the_host's_own_atom_eV": {"r²SCAN": 0.0, "PBEsol": 0.01, "RPBE": -0.01}, "barrier_of_the_host's_own_atom_eV": {"r²SCAN": 1.18, "PBEsol": 1.12, "RPBE": 1.26}, "vacancy's_formation_energy_with_no_guest_eV": {"r²SCAN": 0.17, "PBEsol": 0.48, "RPBE": 0.08}, "log10_of_the_hop's_rate_per_s": {"100 °C": {"r²SCAN": -4.0, "PBEsol": -3.4, "RPBE": -4.9, "spread": 1.5}, "400 °C": {"r²SCAN": 3.8, "PBEsol": 4.1, "RPBE": 3.3, "spread": 0.8}}, "in_r²SCAN": {"with_no_vacancy": {"distance_from_the_site_Å": 0.0, "neighbours": {"N": {"count": 1, "shortest_Å": 2.03, "mean_Å": 2.03}, "Ru": {"count": 7, "shortest_Å": 2.57, "mean_Å": 2.7}, "W": {"count": 3, "shortest_Å": 2.65, "mean_Å": 2.75}}, "charge_e": -0.41, "volume_Å³": 16.1, "moment_μB": 0.0}, "at_the_start": {"neighbours": {"N": {"count": 1, "shortest_Å": 1.98, "mean_Å": 1.98}, "Ru": {"count": 6, "shortest_Å": 2.57, "mean_Å": 2.75}, "W": {"count": 3, "shortest_Å": 2.66, "mean_Å": 2.8}}, "charge_e": -0.33, "volume_Å³": 17.9, "moment_μB": 0.0, "atoms_near": "N -1.63 -0.27 -1.10; Ru 2.24 -1.26 -0.17; W 2.21 1.37 0.57; Ru -1.93 1.29 1.35; W 0.63 -1.28 2.31; Ru 0.13 -2.70 0.37; Ru -1.74 1.78 -1.20; Ru 0.38 1.28 2.45; Ru -0.07 2.93 0.46; W -2.21 -1.79 1.04; Ru 2.55 0.56 -2.19; W 0.57 2.75 -2.09; Ru -3.52 -0.03 -0.16"}, "at_the_top": {"neighbours": {"N": {"count": 1, "shortest_Å": 2.05, "mean_Å": 2.05}, "Ru": {"count": 6, "shortest_Å": 2.62, "mean_Å": 2.87}, "W": {"count": 4, "shortest_Å": 2.75, "mean_Å": 3.02}}, "charge_e": -0.21, "volume_Å³": 18.3, "moment_μB": 0.0}, "moving_most_across_the_top": "the guest", "at_the_end": {"neighbours": {"N": {"count": 1, "shortest_Å": 2.07, "mean_Å": 2.07}, "Ru": {"count": 5, "shortest_Å": 2.63, "mean_Å": 2.77}, "W": {"count": 4, "shortest_Å": 2.75, "mean_Å": 2.99}}, "charge_e": -0.2, "volume_Å³": 18.0, "moment_μB": 0.0}, "jump_Å": 1.86, "neighbours_left_behind": 6, "other_atoms_that_moved_over_1_Å": [], "band": [[0.0, 0.0], [0.0, 0.03], [0.4, 0.43], [0.9, 0.73], [1.3, 1.11], [1.6, 1.27], [1.9, 1.26]], "moved_with_spin": false, "rise_in_the_cell's_pressure_from_start_to_top_GPa": -0.74, "estimated_change_at_a_relaxed_volume_eV": {"barrier": -0.03}}, "notes_on_the_results": {"doubts": ["The end lies under 0.05 eV below the top, on the band or in the single points, so the guest may fall straight back."]}}, {"hop": 4, "cell": 3, "between_sites_of": "Ru", "barrier_eV": {"r²SCAN": 0.36, "PBEsol": 0.44, "RPBE": 0.23}, "end_over_start_eV": {"r²SCAN": -1.09, "PBEsol": -0.89, "RPBE": -1.13}, "substitution_energy_eV": {"r²SCAN": 0.13, "PBEsol": 0.11, "RPBE": 0.11}, "binding_to_the_vacancy_eV": {"r²SCAN": -0.05, "PBEsol": -0.01, "RPBE": -0.05}, "activation_over_the_host's_own_atom_eV": {"r²SCAN": -0.2, "PBEsol": -0.19, "RPBE": -0.18}, "barrier_of_the_host's_own_atom_eV": {"r²SCAN": 0.61, "PBEsol": 0.64, "RPBE": 0.46}, "log10_of_the_hop's_rate_per_s": {"100 °C": {"r²SCAN": 8.1, "PBEsol": 6.9, "RPBE": 9.8, "spread": 2.9}, "400 °C": {"r²SCAN": 10.5, "PBEsol": 9.8, "RPBE": 11.4, "spread": 1.6}}, "in_r²SCAN": {"with_no_vacancy": {"distance_from_the_site_Å": 0.1, "neighbours": {"N": {"count": 2, "shortest_Å": 2.04, "mean_Å": 2.24}, "Ru": {"count": 5, "shortest_Å": 2.56, "mean_Å": 2.63}, "W": {"count": 4, "shortest_Å": 2.81, "mean_Å": 2.84}}, "charge_e": -0.24, "volume_Å³": 15.9, "moment_μB": 0.0}, "at_the_start": {"neighbours": {"N": {"count": 2, "shortest_Å": 2.06, "mean_Å": 2.22}, "Ru": {"count": 4, "shortest_Å": 2.6, "mean_Å": 2.66}, "W": {"count": 4, "shortest_Å": 2.8, "mean_Å": 2.82}}, "charge_e": -0.22, "volume_Å³": 17.5, "moment_μB": 0.0}, "at_the_top": {"neighbours": {"N": {"count": 1, "shortest_Å": 2.19, "mean_Å": 2.19}, "Ru": {"count": 5, "shortest_Å": 2.53, "mean_Å": 2.86}, "W": {"count": 4, "shortest_Å": 2.57, "mean_Å": 2.8}}, "charge_e": -0.38, "volume_Å³": 18.5, "moment_μB": 0.0, "atoms_near": "N -1.86 -1.11 -0.29; Ru -0.61 2.28 -0.91; W -0.93 -2.02 1.29; Ru 1.88 1.77 -0.13; W 2.49 -0.42 1.06; N 1.07 -1.89 1.76; W -2.03 0.03 -2.01; Ru 2.30 -0.27 -1.73; W 1.41 -2.66 -0.23; Ru -2.77 -0.20 1.29; N -0.46 -0.59 -3.11; Ru 0.66 -0.41 3.12; Ru 0.28 3.13 1.39; N -0.53 -3.49 -0.03; W -2.39 2.36 1.17"}, "moving_most_across_the_top": "the guest", "at_the_end": {"neighbours": {"Ru": {"count": 6, "shortest_Å": 2.57, "mean_Å": 2.71}, "W": {"count": 5, "shortest_Å": 2.78, "mean_Å": 2.83}}, "charge_e": -0.78, "volume_Å³": 18.5, "moment_μB": 0.0}, "jump_Å": 2.5, "neighbours_left_behind": 6, "other_atoms_that_moved_over_1_Å": [], "band": [[0.0, 0.0], [0.3, 0.1], [0.9, 0.28], [1.4, -0.08], [1.8, -0.5], [2.3, -1.11], [2.5, -1.28]], "moved_with_spin": false, "rise_in_the_cell's_pressure_from_start_to_top_GPa": 0.31, "estimated_change_at_a_relaxed_volume_eV": {"barrier": 0.01}}}], "run_times": ["r²SCAN relaxations and elastic bands in our DFT code, for a hop into a vacancy, 3 runs (107 atoms): 35 to 79 s each on one H200.", "searches for lower electronic states, and single points in r²SCAN, PBEsol and RPBE, in our DFT code, 11 runs (107 to 108 atoms): 1,057 to 7,861 s each on 16 vCPUs (AMD EPYC, Intel Xeon).", "a search for paths on the learned potential PET-MAD-S 1.6, 4 runs (107 atoms): 832 to 905 s each on 4 vCPUs (AMD EPYC).", "r²SCAN relaxations and elastic bands in our DFT code, for a hop into a vacancy, 4 runs (107 atoms): 557 to 1,377 s each on 16 vCPUs (AMD EPYC, Intel Xeon).", "searches for lower electronic states, and single points in r²SCAN, PBEsol and RPBE, in our DFT code, 4 runs (107 atoms): 103 to 129 s each on one H200.", "r²SCAN relaxations in our DFT code, of a guest on the host's site, 4 runs (108 atoms): 257 to 371 s each on 8 vCPUs (AMD EPYC).", "r²SCAN relaxations and elastic bands in our DFT code, for a hop into a vacancy (107 atoms): 40 s on one H100.", "r²SCAN relaxation of an element's crystal in our DFT code, 3 runs (1 to 2 atoms): 9 to 26 s each on 8 vCPUs (AMD EPYC).", "PBEsol relaxation of an element's crystal in our DFT code, 3 runs (1 to 2 atoms): 7 to 20 s each on 8 vCPUs (AMD EPYC, Intel Xeon).", "RPBE relaxation of an element's crystal in our DFT code, 3 runs (1 to 2 atoms): 7 to 23 s each on 8 vCPUs (AMD EPYC)."]}